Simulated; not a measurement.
{"formula": "Ca2ZnO3", "space_group": "Cmc2_1", "property": "point defect", "of": {"defect": "O vacancy", "site": ["O", "4a", 0, 0.3683, 0.051]}, "method": {"name": "r²SCAN supercell at one k-point, searched from several starting structures in PBEsol, corrected for its size, and set against HSE06's band edges", "program": "VASP 6.6.1, with our DFT code for the band edges and the permittivity, and pydefect 0.10.1 for the correction", "known_error": "Seven anion vacancies' levels were 0.6 eV from measured ones on average; formation energies were 0.5 eV off for Schottky and Frenkel pairs, nearly all in halides, and a like calculation of neutral oxygen vacancies was 0.8 eV off."}, "notes": ["The remaining notes are on the crystal's structure and ground state.", "The gap in r²SCAN is typically 20 to 30% too narrow, by our tests."], "caution": "Some of these results are doubtful; see the notes after them.", "values": {"host_band_gap_eV": 4.07, "stable_charges": [2, 1, 0], "further_charges_may_be_stable": true, "transition_levels": [{"charges": "+2/+1", "above_valence_band_eV": 2.45, "below_conduction_band_eV": 1.62}, {"charges": "+1/0", "above_valence_band_eV": 2.47, "below_conduction_band_eV": 1.6}], "formation_energy_with_fermi_level_at_valence_band_top_eV": {"+2": -3.39, "+1": -0.94, "0": 1.53}, "formation_energy_with_fermi_level_in_mid_gap_eV": 0.68, "growth_for_these_energies": {"favours_the_defect": "most", "chemical_potentials_from_elements_at_0_K_eV": {"O": -3.27}, "in_equilibrium_with": ["the phases into which the crystal would decompose, in its place", "elemental Zn", "solid ZnO from the Materials Project"]}, "opposite_growth": {"chemical_potentials_from_elements_at_0_K_eV": {"O": -1.1}, "in_equilibrium_with": ["the phases into which the crystal would decompose, in its place", "O₂ gas at 1000 K and 1 bar"], "adds_to_formation_energy_eV": 2.17}, "unpaired_electrons": {"+2": 0, "+1": 1, "0": 0}, "capture_of_a_carrier": {"charge_before": 1, "captures": "hole", "zero_phonon_line_eV": 2.45, "relaxation_energy_eV": 1.24, "mean_phonon_energy_meV": 38, "huang_rhys_factor": 32.5, "classical_barrier_to_nonradiative_capture_eV": 0.29, "emission_peak_if_radiative_eV": 1.21, "emission_width_at_300_K_eV": 0.65}}, "structure": {"cell": {"a": 11.246, "b": 6.483, "c": 4.83}, "sites": [["Ca", "8b", 0.1601, 0.1772, 0], ["Zn", "4a", 0, 0.3382, 0.4701], ["O", "4a", 0, 0.3683, 0.051], ["O", "8b", 0.1536, 0.1766, 0.5095]], "relaxed_in": "r²SCAN", "starting_structure": "a calculated one from the Alexandria database"}, "ground_state": {"method": "r²SCAN", "program": "our DFT code", "energy_above_hull_meV_per_atom": 100, "magnetic_order": "none"}, "notes_on_the_results": {"notes": ["Charges from +2 to 0 were calculated, in a supercell of 72 atoms whose images lie 9.7 Å apart. There, at one mean-value k-point, away from Γ, VASP relaxed seven defect structures with PBEsol, and then, with r²SCAN, the best at each charge that the defect held. A relaxation stops, often at its first step in the second functional, once it is predicted to gain under 4 meV more in the first or 8 meV in the second, and that gain is counted. One that runs out of steps may have up to 50 meV left. The size correction (after Kumagai and Oba) uses a static permittivity of 7.1 to 13.7 by axis. Of two sites it is on the one that is lowest at a charge of +2, by 1.32 eV in PBEsol. Its other charges were started only there, and on another site its levels may differ.", "Aligned by the mean electrostatic potential, HSE06's valence-band top lies 0.79 eV below r²SCAN's, and its conduction-band bottom 0.32 eV above r²SCAN's, whose gap is 2.96 eV with the supercell's settings. Unless it is said below, a deep level stays put while those edges move, so its depth changes by that edge's shift.", "At a charge of +2, its 2 nearest Zn (at first 1.94 to 2.03 Å away) move about 0.3 Å outwards, and its 2 nearest Ca (at first 2.20 Å away) move by under 0.05 Å on average. At a charge of +1, with one unpaired electron and 47% of the atoms' spin on one Zn and two O, its 2 nearest Zn (at first 1.94 to 2.03 Å away) move by up to 0.2 Å outwards, and its 2 nearest Ca (at first 2.20 Å away) move by under 0.05 Å on average. At a charge of 0, its 2 nearest Zn (at first 1.94 to 2.03 Å away) move about 0.3 Å inwards, and its 2 nearest Ca (at first 2.20 Å away) move by under 0.05 Å on average.", "These energies put the crystal 100 meV per atom above its competing phases of other formulas, so it is taken as level with them, which narrows the chemical potentials' range or fixes them.", "At a charge of +1 the defect can capture a hole from the valence-band top, which frees 2.45 eV. The atoms then move, by 4.1 amu^½ Å in mass-weighted distance, and give 1.24 eV to phonons, so the emission peaks at 1.21 eV. Of that relaxation, 0.38 eV is the correction for the cell's size, mostly for the ions' polarisation beyond it. The motion and its forces are only those within the cell. By the forces that set off that motion, the phonons' mean energy is 38 meV, and so the Huang–Rhys factor is 32. That makes the band 0.51 eV wide at half its height in the cold, and 0.65 eV at 300 K. The two states' parabolas cross 0.29 eV up, which is the classical barrier to capture without light. Any error in HSE06's gap passes into these energies. Stiff modes rule the phonons' mean energy, so the Huang–Rhys factor is a lower bound. The hole is taken from its band's edge, though by this method it first traps itself in this crystal, by 0.57 eV, which would lower the zero-phonon line by as much. In our tests in GaN, this method's emission peaks were 0.15 to 0.9 eV too low.", "No run was made at a negative charge, since the search stops where PBEsol shows no level of the defect's own for more electrons, so such a state isn't ruled out.", "O₂ is taken as no richer than at 1000 K and 1 bar, and all else is at 0 K. With the Fermi level less than 1.69 eV above the valence-band top its energy is below zero, so it would form until it had pushed the Fermi level back. No growth is in equilibrium with so unstable a crystal. Its own atoms' chemical potentials are on average 0.10 eV higher than those that are used, and one element's may be many times that, which would shift the formation energies, but not the levels.", "The charge +1 is stable by only 0.01 eV, which is within this method's error, so it may not be stable at all. HSE06 often makes so wide a gap too narrow, by a few tenths of an eV or, in the widest, by over 2 eV, so levels may lie further from one edge or both than is given, and one just inside the true gap may be missed. The edges' error also passes into the formation energies of charged states, and of those with a shallow or localised carrier.", "Another form of this crystal is 2 meV per atom lower, so this one may be unstable to a distortion that this supercell can't hold."]}, "run_times": {"this_property": ["Our DFT code, r²SCAN single point (12 atoms, 48 k-points): 9 s on 4 vCPUs (AMD EPYC).", "Our DFT code, HSE06 single point with band energies (12 atoms, 48 k-points, bands at 1 k-point): 50 s on 16 vCPUs (AMD EPYC).", "Our DFT code, r²SCAN single point with band energies (12 atoms, 150 k-points, bands at 4 k-points): 14 s on 4 vCPUs (AMD EPYC).", "Our DFT code, r²SCAN DFPT Γ-point phonons, permittivity and Born charges with their ground state (12 atoms, 48 k-points, further k-points of its own for the field's response): 32 s on 16 vCPUs (AMD EPYC).", "pydefect, finite-size charge corrections, 9 runs: 2 to 3 s each on 4 vCPUs (AMD EPYC), summing to 26 s.", "Its runs, timed or not, include those on the perfect crystal, and any on an element, but not those behind its hull of competing phases."]}}